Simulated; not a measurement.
{"formula": "CaPbTeO6", "space_group": "P312", "property": "electric field gradients and quadrupole couplings", "method": {"name": "r²SCAN", "program": "dft", "known_error": "In our tests on 74 crystals, 83 quadrupole couplings of various elements lay typically 10% from the measured ones, and within 25% four times in five, though small ones can be far off."}, "notes": ["The gradients are for atoms at rest. Vzz is the tensor's principal value of largest size. A coupling is the size of eQVzz/h, for the isotope's tabulated quadrupole moment Q (Stone, IAEA, INDC(NDS)-0833, 2021).", "Spin–orbit coupling is left out, which can move the gradients at and beside Pb and Te. In our tests it moved some heavy elements' by next to nothing, and Bi's in Bi₂Se₃ by over half.", "We haven't compared a gradient at Pb with measurement, so the known error doesn't cover it.", "The remaining notes are on the crystal's structure and ground state.", "The gap in r²SCAN is typically 20 to 30% too narrow, by our tests."], "caution": "Some of these results are doubtful; see the notes after them.", "values": {"sites": {"Ca": {"Vzz_1e21_V_per_m2": -0.43, "asymmetry": 0.0, "isotope": "43Ca", "quadrupole_coupling_size_MHz": 0.429, "highest_NQR_line_MHz": 0.092}, "Pb": {"Vzz_1e21_V_per_m2": 18.1, "asymmetry": 0.0}, "Te": {"Vzz_1e21_V_per_m2": 2.82, "asymmetry": 0.0}, "O": {"Vzz_1e21_V_per_m2": -10.7, "asymmetry": 0.92, "Vzz_axis": "at 88° to its shortest bond (to Te)", "isotope": "17O", "quadrupole_coupling_size_MHz": 6.62, "highest_NQR_line_MHz": 1.77}}}, "structure": {"cell": {"a": 5.417, "c": 4.971}, "sites": [["Ca", "1a", 0, 0, 0], ["Pb", "1d", "1/3", "2/3", 0.5], ["Te", "1f", "2/3", "1/3", 0.5], ["O", "6l", 0.3786, 0.0322, 0.7214]], "relaxed_in": "r²SCAN", "starting_structure": "a calculated one, made by putting other elements into a structure from the Materials Project or the Crystallography Open Database and relaxing it with the learned potential PET-OMat"}, "ground_state": {"method": "r²SCAN", "program": "dft", "energy_above_hull_meV_per_atom": 7, "magnetic_order": "none"}, "notes_on_the_results": {"notes": ["By Löwdin's projections, O's p orbital along the axis of Vzz holds 1.86 electrons, and the two across it 1.58 each on average. These counts move charge from anions to cations, so they compare only between sites with like neighbours, and to about 0.03 electron. In our tests such counts followed large changes of a gradient, but not always those of about 10%.", "Where the asymmetry is near 1, Vzz's sign and axis say little.", "The remaining notes are on the crystal's structure and ground state.", "The crystal lies 7 meV per atom above another structure of this formula, one from Alexandria in space group P-31c."]}, "run_times": {"this_property": ["r²SCAN single point with electric field gradients (9 atoms, 392 k-points): 13 s on 4 vCPUs (Intel Xeon).", "r²SCAN single point (9 atoms, 392 k-points): 26 s on 4 vCPUs (Intel Xeon).", "Together these used 2.6 vCPU-minutes."]}}